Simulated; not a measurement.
{"formula": "Hf2Pd4In3", "space_group": "P-3m1", "property": "Bader charges", "method": {"name": "r²SCAN, with Bader's analysis of the density", "program": "our DFT code", "known_error": "In our tests on over 100 crystals, our DFT code's and VASP's mean charges of an element differed by 0.01 e in the median, and by about 0.3 e at most, in perchlorates, where our DFT code's match a calculation with all the electrons."}, "notes": ["Sites are numbered by element in the order of the structure's list, and are given only where an element's atoms differ by 0.05 e or more.", "A Bader charge is not an oxidation state: in a salt it's usually smaller, and in an alloy it also counts how the atoms share the space.", "Our own script averages the atoms' charges, and gives any maximum of the density on a bond between two like atoms of a non-metal or metalloid to those atoms.", "Electrons between the atoms, as in an electride, count as an atom's unless the density has a maximum there.", "The values leave out spin–orbit coupling."], "structure": {"cell": {"a": 4.661, "c": 8.683}, "sites": [["Hf", "2d", "1/3", "2/3", 0.2132], ["Pd", "2c", 0, 0, 0.3339], ["Pd", "2d", "1/3", "2/3", 0.8968], ["In", "1a", 0, 0, 0], ["In", "2d", "1/3", "2/3", 0.5789]], "relaxed_in": "r²SCAN", "starting_structure": "a calculated one from the Alexandria database"}, "values": {"mean_charges_e": {"Hf": 1.68, "Pd": -0.98, "In": 0.18}, "charges_of_unlike_sites_e": {"Pd1": -0.91, "Pd2": -1.04, "In1": 0.33, "In2": 0.11}, "mean_basin_volumes_Å3": {"Hf": 14.2, "Pd": 19.9, "In": 18.5}}, "ground_state": {"method": "r²SCAN", "program": "our DFT code", "energy_above_hull_meV_per_atom": 93, "magnetic_order": "none"}, "run_times": {"this_property": ["Our DFT code, r²SCAN single point with Bader charges (9 atoms, 648 k-points): 49 s on 4 vCPUs (Intel Xeon)."]}}